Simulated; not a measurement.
{"formula": "C14H12Br2S3", "space_group": "P2_12_12", "property": "Bader charges", "method": {"name": "r²SCAN+rVV10, with Bader's analysis of the density", "program": "our DFT code", "known_error": "In our tests on over 100 crystals, our DFT code's and VASP's mean charges of an element differed by 0.01 e in the median, and by about 0.3 e at most, in perchlorates, where our DFT code's match a calculation with all the electrons."}, "notes": ["Sites are numbered by element in the order of the structure's list, and are given only where an element's atoms differ by 0.05 e or more.", "A Bader charge is not an oxidation state: in a salt it's usually smaller, and in an alloy it also counts how the atoms share the space.", "Our own script averages the atoms' charges, and gives any maximum of the density on a bond between two like atoms of a non-metal or metalloid to those atoms.", "The remaining notes are on the crystal's structure and ground state.", "In a crystal of molecules, the gap in r²SCAN+rVV10 was typically 35 to 45% narrower than by G₀W₀ in our tests."], "structure": {"cell": {"a": 12.563, "b": 13.028, "c": 4.665}, "sites": [["C", "4c", 0.0854, 0.1635, 0.1629], ["C", "4c", 0.1691, 0.1843, 0.9457], ["C", "4c", 0.1725, 0.7138, 0.4715], ["C", "4c", 0.1772, 0.2758, 0.7916], ["C", "4c", 0.1779, 0.6217, 0.3218], ["C", "4c", 0.2438, 0.1077, 0.8843], ["C", "4c", 0.245, 0.7918, 0.4143], ["H", "4c", 0.0621, 0.2319, 0.2826], ["H", "4c", 0.1115, 0.1047, 0.314], ["H", "4c", 0.1123, 0.7258, 0.6342], ["H", "4c", 0.1212, 0.561, 0.3659], ["H", "4c", 0.2406, 0.8642, 0.5284], ["H", "4c", 0.24, 0.0366, 1.005], ["S", "2a", 0, 0, 0.749], ["S", "4c", 0.0417, 0.8802, 0.0077], ["Br", "4c", 0.0778, 0.3839, 0.8621]], "relaxed_in": "r²SCAN+rVV10", "starting_structure": "a measured one from the Crystallography Open Database"}, "values": {"mean_charges_e": {"C": -0.04, "H": 0.07, "S": -0.03, "Br": -0.12}, "charges_of_unlike_sites_e": {"C1": -0.09, "C2": 0.04, "C3": -0.03, "C4": -0.13, "C5": -0.03, "C6": -0.03, "C7": 0.01}, "mean_basin_volumes_Å3": {"C": 10.5, "H": 6.8, "S": 25.8, "Br": 37.4}}, "ground_state": {"method": "r²SCAN+rVV10", "program": "our DFT code", "energy_above_hull_meV_per_atom": 143, "magnetic_order": "none"}, "run_times": {"this_property": ["Our DFT code, r²SCAN+rVV10 single point with Bader charges (62 atoms, 48 k-points): 38 s on 16 vCPUs (Intel Xeon)."]}}